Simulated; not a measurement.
{"material": "amorphous SiO₂/largely crystalline HfO₂ with an oxide layer of 75% Dy and 25% Sr", "family": "dipole layers between amorphous silica and largely crystalline hafnia", "design": {"dopant": "Dy", "codopant": "Sr", "share": 25}, "added_cations_1e14_per_cm2": {"Dy": 5.44, "Sr": 1.81}, "method": "Learned potentials made this structure. NEP89 quenched the two films, and PET-MAD relaxed them, and then, with every mass set to 25 u, melted the middle of the stack at 5000 K, held it at 3200 K for 4.5 ps, cooled it to 1400 K in 9 ps and then to 100 K, and relaxed it. r²SCAN in our DFT code at 500 eV (PAW, Γ point, dipole correction) then relaxed it for up to 12 steps, towards 0.12 eV/Å. Atoms tagged 0 stayed where the potentials put them, and those tagged 2 moved as one body. The undoped stacks' and crystalline oxides' values were calculated beforehand in our DFT code, with the same PAW files. A threshold shift is the vacuum step of a blank, which is the same stack with a layer of HfO₂, less this stack's. The learned potential is poor for open 4f shells, so it melted Y in place of Dy, and only the DFT relaxation tells the two apart. There Dy is trivalent, with its 4f electrons held in the core, so their levels are left out of the gap.", "check_against_measurements": "This method missed its check: for six elements, differences between mean shifts were 0.32 V off, where 0.25 was allowed and predicting no change gives 0.44. That supports a large change's direction, and not its size. The other quantities are unchecked. Measured with Dy alone, in other stacks: about −0.25 V from a 1 nm cap, of which an unknown share reached the interface (Van Elshocht et al., Journal of Vacuum Science and Technology B 27, 209, 2009). Measured with Sr alone, in other stacks: the most negative of five caps of unknown dose (Kirsch et al., Applied Physics Letters, 2008), whose shifts were 0.25 to 0.6 V in size (Sivasubramani et al., VLSI Symposium 2007).", "limits": "There is no silicon channel, gate metal or fixed charge, and the layer was put at the interface by hand. The potentials have no explicit long-range electrostatics. PET-MAD's energies favour large dipoles more than r²SCAN's do, so it probably exaggerates differences between layers. The slab's free faces can set its gap. The melt's height is fixed by an assumed volume for each oxide, which the added thickness mostly repeats.", "note": "This is one small glass. Its step scatters from glass to glass by 0.6 to 1.2 V, depending on the layer, so only the mean of many is a prediction. A state's shares are as our DFT code divides it among the atoms, and another division would give other shares.", "caution": "Some of these results are doubtful; see the notes after them.", "zero_of_the_shifts": "The blank only adds HfO₂ to HfO₂, which should shift nothing, yet its vacuum step lies 0.26 ± 0.05 V from that of the stack with no layer, for an unknown cause. So the zero of these shifts is unsure by about that much, and those from the blank were mostly more negative than the measured ones.", "threshold_shift_of_all_cells_V": {"mean": -0.654, "standard_error": 0.077, "cells": 128, "mean_from_the_stack_with_no_layer": -0.39}, "r2SCAN": {"vacuum_step_hafnia_less_silica_eV": -1.002, "slab_gap_eV": 3.654, "highest_filled_state_shares": {"O": 0.95, "Si": 0.0, "Hf": 0.05, "Dy": 0.0, "Sr": 0.0}, "lowest_empty_state_shares": {"O": 0.58, "Si": 0.03, "Hf": 0.16, "Dy": 0.2, "Sr": 0.03}, "threshold_shift_V": -0.35, "largest_force_left_eV_per_angstrom": 0.097, "dopants": {"Dy": {"effective_coordination_number": 5.12, "oxygen_bond_angstrom": 2.241, "share_of_its_oxygens_on_Si": 0.59, "share_of_its_oxygens_on_Hf": 0.41}, "Sr": {"effective_coordination_number": 4.75, "oxygen_bond_angstrom": 2.519, "share_of_its_oxygens_on_Si": 0.42, "share_of_its_oxygens_on_Hf": 0.58}}, "Si_O_Si_bridges": 42, "oxygens_on_one_Si": 12, "O_O_bonds": 0}, "structure_from_the_learned_potentials": {"cell_angstrom": [10.5, 10.5, 29.0], "elements": "O O O O Si O O Si O Si O Si O O O O O Si Si O O Si Si Si O Si O O O Si O O O Si Si O O O Si O Si O O Si O Si O O Si O O O O O Si O O O O O O Si O Si Si O O O Si O O Si O O Hf O O O O O Hf O Hf Hf O O O Hf Hf O Hf Hf O O Hf Hf O O O O O O O O O Hf O O Hf Hf O O O O O O O Hf O O O Hf Hf Hf O Hf Hf O O O Hf O O O Hf O O O Hf O Hf O Hf O Dy Dy O O O O O O O Dy O Dy Sr Dy O Sr O Dy O", "tags": "1110101011001110101010100111111101010000011100000000000110011100111100011122121222121121222221111111221212212122121121211121112222122112211121221111111111111111111", "positions_angstrom": [[9.881, 5.359, 11.956], [7.768, 8.338, 9.809], [9.778, 2.692, 12.089], [5.884, 2.443, 5.68], [0.403, 1.634, 11.585], [0.564, 1.267, 5.595], [7.494, 2.016, 12.838], [8.22, 1.629, 8.48], [8.778, 6.001, 9.571], [4.259, 5.011, 10.498], [4.979, 0.571, 7.446], [3.121, 4.092, 7.863], [6.621, 9.113, 12.062], [0.406, 9.21, 9.864], [1.383, 8.949, 12.311], [8.508, 2.124, 5.441], [9.256, 8.412, 11.984], [9.2, 8.319, 6.058], [1.488, 8.141, 9.224], [8.0, 7.351, 5.452], [5.538, 0.968, 10.02], [5.835, 0.018, 8.699], [7.732, 8.164, 11.414], [1.862, 1.843, 8.958], [3.276, 1.653, 5.812], [4.396, 7.817, 9.219], [8.302, 1.888, 10.075], [3.248, 4.893, 9.24], [7.735, 4.117, 11.209], [10.326, 5.316, 13.534], [7.56, 2.476, 15.815], [1.334, 6.821, 10.11], [7.012, 6.582, 7.728], [8.516, 5.518, 11.107], [3.934, 6.487, 6.35], [3.044, 8.589, 9.716], [9.583, 1.3, 7.677], [5.411, 6.386, 5.656], [4.66, 1.943, 6.63], [0.157, 7.94, 5.408], [6.974, 6.236, 6.127], [10.066, 0.266, 11.783], [3.151, 1.868, 9.952], [8.226, 2.62, 11.522], [1.915, 0.639, 7.866], [9.534, 1.0, 6.074], [1.792, 3.168, 7.995], [2.84, 7.321, 5.491], [8.152, 7.243, 8.689], [7.395, 0.229, 8.292], [2.162, 9.77, 5.605], [4.149, 7.168, 7.792], [7.429, 4.682, 5.809], [3.195, 5.057, 6.575], [1.643, 8.293, 5.988], [4.396, 1.907, 12.326], [4.804, 6.596, 10.267], [9.048, 9.944, 5.806], [7.467, 2.858, 7.722], [7.494, 6.601, 11.773], [5.142, 3.631, 10.449], [5.613, 8.907, 13.372], [4.41, 3.12, 7.719], [1.981, 0.748, 6.22], [4.583, 2.102, 10.709], [0.652, 1.839, 10.009], [5.476, 8.992, 9.027], [1.611, 1.67, 12.631], [7.337, 3.072, 6.114], [9.196, 7.953, 7.66], [1.437, 8.235, 7.585], [0.05, 9.266, 11.457], [5.195, 10.395, 13.948], [0.455, 8.741, 19.914], [2.164, 0.622, 23.164], [0.411, 7.021, 23.588], [3.879, 6.065, 20.062], [2.167, 9.869, 21.58], [7.708, 0.719, 19.043], [5.665, 9.876, 21.576], [9.163, 0.624, 23.162], [5.664, 7.35, 21.777], [9.151, 9.898, 19.504], [5.664, 0.626, 23.16], [9.059, 8.632, 17.993], [7.406, 3.411, 19.877], [5.664, 2.1, 21.77], [7.222, 2.445, 18.093], [7.415, 8.463, 22.06], [7.415, 4.581, 23.533], [5.664, 5.876, 23.165], [0.416, 3.209, 22.062], [3.915, 4.58, 23.536], [9.755, 5.767, 17.657], [7.195, 7.458, 18.152], [0.674, 2.381, 18.108], [5.372, 1.318, 18.253], [3.898, 9.394, 19.642], [5.748, 3.834, 17.784], [10.197, 3.915, 14.439], [0.414, 4.579, 23.533], [9.165, 7.344, 21.767], [0.157, 0.748, 19.233], [7.417, 7.023, 23.587], [7.349, 8.778, 19.975], [7.415, 3.213, 22.059], [2.164, 7.342, 21.774], [0.17, 7.982, 16.053], [3.913, 8.461, 22.064], [9.299, 4.807, 19.455], [7.414, 9.831, 23.535], [0.413, 9.828, 23.53], [7.562, 5.954, 19.496], [2.164, 2.092, 21.772], [2.526, 1.318, 18.367], [1.678, 9.242, 17.71], [3.912, 7.022, 23.592], [5.532, 5.076, 19.49], [9.165, 2.095, 21.772], [0.406, 6.058, 19.807], [3.943, 3.542, 19.713], [2.26, 5.128, 19.466], [3.914, 3.212, 22.062], [0.745, 9.908, 15.949], [4.148, 2.658, 15.613], [2.02, 10.167, 19.44], [2.164, 5.872, 23.165], [5.664, 4.628, 21.578], [3.913, 1.772, 23.588], [3.915, 9.83, 23.537], [3.95, 2.714, 17.679], [7.413, 1.773, 23.585], [9.162, 9.872, 21.577], [4.146, 8.37, 12.835], [5.793, 10.144, 19.347], [9.165, 4.622, 21.576], [0.414, 1.77, 23.591], [2.2, 6.537, 17.959], [0.434, 7.404, 18.081], [9.535, 10.158, 14.804], [9.164, 5.875, 23.159], [2.135, 3.787, 17.743], [0.415, 8.458, 22.059], [2.166, 4.621, 21.581], [5.76, 1.9, 14.279], [8.581, 8.123, 15.0], [5.451, 6.517, 18.093], [2.368, 9.999, 14.961], [9.232, 6.188, 14.328], [0.288, 1.464, 16.321], [6.01, 9.087, 17.737], [1.373, 5.768, 13.526], [3.545, 5.047, 11.935], [2.448, 6.986, 11.997], [6.442, 8.14, 14.475], [9.302, 1.796, 14.536], [3.89, 8.024, 17.097], [3.042, 10.386, 13.03], [0.442, 3.456, 19.891], [2.595, 3.624, 13.793], [7.657, 6.7, 16.397], [8.688, 4.856, 16.056], [9.164, 3.298, 17.882]]}, "structure_after_r2SCAN": {"cell_angstrom": [10.5, 10.5, 29.0], "elements": "O O O O Si O O Si O Si O Si O O O O O Si Si O O Si Si Si O Si O O O Si O O O Si Si O O O Si O Si O O Si O Si O O Si O O O O O Si O O O O O O Si O Si Si O O O Si O O Si O O Hf O O O O O Hf O Hf Hf O O O Hf Hf O Hf Hf O O Hf Hf O O O O O O O O O Hf O O Hf Hf O O O O O O O Hf O O O Hf Hf Hf O Hf Hf O O O Hf O O O Hf O O O Hf O Hf O Hf O Dy Dy O O O O O O O Dy O Dy Sr Dy O Sr O Dy O", "tags": "1110101011001110101010100111111101010000011100000000000110011100111100011122121222121121222221111111221212212122121121211121112222122112211121221111111111111111111", "positions_angstrom": [[9.926, 5.408, 11.842], [7.784, 8.368, 9.769], [9.727, 2.743, 12.054], [5.884, 2.443, 5.68], [0.352, 1.69, 11.537], [0.564, 1.267, 5.595], [7.42, 2.099, 12.751], [8.22, 1.629, 8.48], [8.803, 6.012, 9.526], [4.256, 5.031, 10.479], [4.979, 0.571, 7.446], [3.121, 4.092, 7.863], [6.605, 9.202, 11.931], [0.37, 9.208, 9.82], [1.376, 9.027, 12.241], [8.508, 2.124, 5.441], [9.23, 8.491, 11.985], [9.2, 8.319, 6.058], [1.472, 8.15, 9.209], [8.0, 7.351, 5.452], [5.544, 0.989, 10.004], [5.835, 0.018, 8.699], [7.727, 8.218, 11.368], [1.862, 1.843, 8.958], [3.276, 1.653, 5.812], [4.38, 7.834, 9.211], [8.292, 1.917, 10.055], [3.239, 4.904, 9.231], [7.721, 4.185, 11.156], [10.363, 5.49, 13.414], [7.485, 2.689, 15.608], [1.342, 6.825, 10.077], [7.012, 6.582, 7.728], [8.53, 5.565, 11.06], [3.934, 6.487, 6.35], [3.028, 8.612, 9.706], [9.583, 1.3, 7.677], [5.411, 6.386, 5.656], [4.66, 1.943, 6.63], [0.157, 7.94, 5.408], [6.974, 6.236, 6.127], [10.024, 0.321, 11.677], [3.147, 1.844, 9.945], [8.182, 2.684, 11.466], [1.915, 0.639, 7.866], [9.534, 1.0, 6.074], [1.792, 3.168, 7.995], [2.84, 7.321, 5.491], [8.152, 7.243, 8.689], [7.395, 0.229, 8.292], [2.162, 9.77, 5.605], [4.149, 7.168, 7.792], [7.429, 4.682, 5.809], [3.195, 5.057, 6.575], [1.643, 8.293, 5.988], [4.379, 1.971, 12.262], [4.791, 6.621, 10.255], [9.048, 9.944, 5.806], [7.467, 2.858, 7.722], [7.505, 6.653, 11.72], [5.15, 3.66, 10.389], [5.596, 9.0, 13.237], [4.41, 3.12, 7.719], [1.981, 0.748, 6.22], [4.591, 2.14, 10.658], [0.629, 1.9, 9.97], [5.466, 9.001, 9.032], [1.566, 1.739, 12.565], [7.337, 3.072, 6.114], [9.196, 7.953, 7.66], [1.437, 8.235, 7.585], [0.03, 9.324, 11.411], [5.173, 10.47, 13.825], [0.437, 9.098, 19.559], [2.159, 1.019, 22.798], [0.407, 7.418, 23.222], [3.87, 6.43, 19.683], [2.163, 10.266, 21.213], [7.694, 1.058, 18.711], [5.66, 10.273, 21.21], [9.158, 1.02, 22.796], [5.66, 7.746, 21.411], [9.155, 10.248, 19.135], [5.659, 1.023, 22.794], [9.074, 8.997, 17.6], [7.411, 3.795, 19.535], [5.659, 2.496, 21.404], [7.19, 2.772, 17.795], [7.41, 8.86, 21.694], [7.41, 4.977, 23.167], [5.659, 6.272, 22.799], [0.411, 3.605, 21.696], [3.911, 4.976, 23.17], [9.817, 6.031, 17.298], [7.174, 7.84, 17.806], [0.666, 2.722, 17.774], [5.353, 1.672, 17.972], [3.891, 9.725, 19.302], [5.736, 4.194, 17.448], [10.196, 4.116, 14.319], [0.41, 4.975, 23.167], [9.16, 7.741, 21.401], [0.15, 1.101, 18.892], [7.413, 7.42, 23.221], [7.35, 9.131, 19.603], [7.41, 3.61, 21.693], [2.16, 7.738, 21.408], [0.206, 8.26, 15.695], [3.908, 8.858, 21.698], [9.299, 5.154, 19.101], [7.41, 10.227, 23.169], [0.408, 10.225, 23.164], [7.57, 6.321, 19.116], [2.16, 2.488, 21.406], [2.519, 1.667, 18.075], [1.667, 9.561, 17.381], [3.907, 7.418, 23.226], [5.535, 5.463, 19.125], [9.161, 2.491, 21.406], [0.397, 6.433, 19.461], [3.932, 3.918, 19.386], [2.253, 5.492, 19.105], [3.909, 3.609, 21.695], [0.762, 10.184, 15.638], [4.118, 2.878, 15.384], [2.011, 10.502, 19.096], [2.159, 6.269, 22.799], [5.659, 5.024, 21.212], [3.909, 2.168, 23.222], [3.911, 10.227, 23.171], [3.933, 3.052, 17.419], [7.408, 2.17, 23.219], [9.157, 10.269, 21.211], [4.143, 8.463, 12.689], [5.782, 10.481, 18.995], [9.16, 5.018, 21.21], [0.409, 2.166, 23.225], [2.202, 6.88, 17.585], [0.434, 7.714, 17.735], [9.511, 10.422, 14.564], [9.159, 6.271, 22.793], [2.131, 4.123, 17.383], [0.41, 8.855, 21.693], [2.162, 5.017, 21.214], [5.72, 1.99, 14.196], [8.638, 8.371, 14.704], [5.441, 6.902, 17.727], [2.466, 10.213, 14.768], [9.244, 6.398, 14.109], [0.332, 1.739, 16.014], [6.0, 9.477, 17.355], [1.402, 5.934, 13.438], [3.542, 5.077, 11.907], [2.505, 7.066, 11.922], [6.42, 8.214, 14.317], [9.252, 2.039, 14.392], [3.885, 8.389, 16.658], [3.066, 10.508, 12.821], [0.452, 3.831, 19.529], [2.501, 3.718, 13.752], [7.718, 7.004, 16.135], [8.602, 5.122, 15.804], [9.149, 3.596, 17.555]]}, "notes_on_the_results": {"known_limit": "Where our DFT code holds a lanthanide's 4f shell in the core, it uses pslibrary's PAW files with an added f projector. That projector was set by agreement with VASP, so a repeat in VASP isn't wholly independent. "}, "run_times": ["melt and quench of 2 cells with the learned potential PET-MAD, 64 runs (163 atoms): 3,008 to 5,317 s each on 4 vCPUs (AMD EPYC, Intel Xeon).", "r²SCAN relaxation in our DFT code, 128 runs (163 atoms): 132 to 800 s each on 16 vCPUs (AMD EPYC, Intel Xeon).", "HSE06 single point in our DFT code, 4 runs (163 atoms): 485 to 1,202 s each on 16 vCPUs (AMD EPYC, Intel Xeon)."]}